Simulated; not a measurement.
{"formula": "C8H13NO6", "space_group": "P2_1", "property": "electric field gradients and quadrupole couplings", "method": {"name": "r²SCAN+rVV10", "program": "dft", "known_error": "In our tests on 74 crystals, 83 quadrupole couplings of various elements lay typically 10% from the measured ones, and within 25% four times in five, though small ones can be far off."}, "notes": ["The gradients are for atoms at rest. Vzz is the tensor's principal value of largest size. A coupling is the size of eQVzz/h, for the isotope's tabulated quadrupole moment Q (Stone, IAEA, INDC(NDS)-0833, 2021). A site's number counts its element's sites in the structure's order.", "Our tests had no ²H, and no ¹⁴N in a molecule. Where water or a CH₃, NH₃ or NH₄ group turns, a measured coupling is an average, and can be far smaller.", "The remaining notes are on the crystal's structure and ground state.", "In a crystal of molecules, the gap in r²SCAN+rVV10 was typically 35 to 45% narrower than by G₀W₀ in our tests."], "caution": "Some of these results are doubtful; see the notes after them.", "values": {"sites": {"C1": {"Vzz_1e21_V_per_m2": 3.75, "asymmetry": 0.29}, "C2": {"Vzz_1e21_V_per_m2": 2.41, "asymmetry": 0.32}, "C3": {"Vzz_1e21_V_per_m2": 3.4, "asymmetry": 0.46}, "C4": {"Vzz_1e21_V_per_m2": 1.25, "asymmetry": 0.25}, "C5": {"Vzz_1e21_V_per_m2": 3.92, "asymmetry": 0.3}, "C6": {"Vzz_1e21_V_per_m2": 4.03, "asymmetry": 0.35}, "C7": {"Vzz_1e21_V_per_m2": 3.28, "asymmetry": 0.24}, "C8": {"Vzz_1e21_V_per_m2": 4.3, "asymmetry": 0.21}, "H1": {"Vzz_1e21_V_per_m2": 2.78, "asymmetry": 0.04, "isotope": "2H", "quadrupole_coupling_size_MHz": 0.192, "highest_NQR_line_MHz": 0.146}, "H2": {"Vzz_1e21_V_per_m2": 3.32, "asymmetry": 0.16, "isotope": "2H", "quadrupole_coupling_size_MHz": 0.229, "highest_NQR_line_MHz": 0.181}, "H3": {"Vzz_1e21_V_per_m2": 2.6, "asymmetry": 0.08, "isotope": "2H", "quadrupole_coupling_size_MHz": 0.179, "highest_NQR_line_MHz": 0.138}, "H4": {"Vzz_1e21_V_per_m2": 3.26, "asymmetry": 0.17, "isotope": "2H", "quadrupole_coupling_size_MHz": 0.225, "highest_NQR_line_MHz": 0.179}, "H5": {"Vzz_1e21_V_per_m2": 2.59, "asymmetry": 0.07, "isotope": "2H", "quadrupole_coupling_size_MHz": 0.179, "highest_NQR_line_MHz": 0.137}, "H6": {"Vzz_1e21_V_per_m2": 2.63, "asymmetry": 0.05, "isotope": "2H", "quadrupole_coupling_size_MHz": 0.181, "highest_NQR_line_MHz": 0.138}, "H7": {"Vzz_1e21_V_per_m2": 2.82, "asymmetry": 0.05, "isotope": "2H", "quadrupole_coupling_size_MHz": 0.195, "highest_NQR_line_MHz": 0.148}, "H8": {"Vzz_1e21_V_per_m2": 2.84, "asymmetry": 0.04, "isotope": "2H", "quadrupole_coupling_size_MHz": 0.196, "highest_NQR_line_MHz": 0.149}, "H9": {"Vzz_1e21_V_per_m2": 2.68, "asymmetry": 0.07, "isotope": "2H", "quadrupole_coupling_size_MHz": 0.185, "highest_NQR_line_MHz": 0.142}, "H10": {"Vzz_1e21_V_per_m2": 2.66, "asymmetry": 0.08, "isotope": "2H", "quadrupole_coupling_size_MHz": 0.184, "highest_NQR_line_MHz": 0.141}, "H11": {"Vzz_1e21_V_per_m2": 2.72, "asymmetry": 0.06, "isotope": "2H", "quadrupole_coupling_size_MHz": 0.188, "highest_NQR_line_MHz": 0.144}, "H12": {"Vzz_1e21_V_per_m2": 2.63, "asymmetry": 0.07, "isotope": "2H", "quadrupole_coupling_size_MHz": 0.182, "highest_NQR_line_MHz": 0.14}, "H13": {"Vzz_1e21_V_per_m2": 2.5, "asymmetry": 0.06, "isotope": "2H", "quadrupole_coupling_size_MHz": 0.173, "highest_NQR_line_MHz": 0.132}, "O1": {"Vzz_1e21_V_per_m2": -18.8, "asymmetry": 0.93, "isotope": "17O", "quadrupole_coupling_size_MHz": 11.7, "highest_NQR_line_MHz": 3.12}, "O2": {"Vzz_1e21_V_per_m2": -19.0, "asymmetry": 0.85, "isotope": "17O", "quadrupole_coupling_size_MHz": 11.8, "highest_NQR_line_MHz": 3.19}, "O3": {"Vzz_1e21_V_per_m2": -16.3, "asymmetry": 0.93, "isotope": "17O", "quadrupole_coupling_size_MHz": 10.1, "highest_NQR_line_MHz": 2.69}, "O4": {"Vzz_1e21_V_per_m2": 16.6, "asymmetry": 0.95, "isotope": "17O", "quadrupole_coupling_size_MHz": 10.3, "highest_NQR_line_MHz": 2.74}, "O5": {"Vzz_1e21_V_per_m2": -22.2, "asymmetry": 0.61, "isotope": "17O", "quadrupole_coupling_size_MHz": 13.8, "highest_NQR_line_MHz": 3.89}, "O6": {"Vzz_1e21_V_per_m2": -22.7, "asymmetry": 0.55, "isotope": "17O", "quadrupole_coupling_size_MHz": 14.0, "highest_NQR_line_MHz": 4.0}, "N": {"Vzz_1e21_V_per_m2": -3.34, "asymmetry": 0.05, "Vzz_axis": "along a", "isotope": "14N", "quadrupole_coupling_size_MHz": 1.65, "highest_NQR_line_MHz": 1.26}}}, "structure": {"cell": {"a": 6.68, "b": 5.399, "c": 12.099, "beta": 96.12}, "sites": [["C", "2a", 0.0856, 0.0095, 0.271], ["C", "2a", 0.1484, 0.5, 0.744], ["C", "2a", 0.153, 0.7394, 0.2599], ["C", "2a", 0.1481, 0.4426, 0.955], ["C", "2a", 0.1882, 0.2228, 0.7259], ["C", "2a", 0.2197, 0.5949, 0.8622], ["C", "2a", 0.2729, 0.6783, 0.3742], ["C", "2a", 0.3258, 0.9344, 0.4186], ["H", "2a", -0.0162, 0.4434, 0.9476], ["H", "2a", 0.128, 0.3889, 0.4213], ["H", "2a", 0.1485, 0.1359, 0.2132], ["H", "2a", 0.1859, 0.6041, 0.5925], ["H", "2a", 0.1742, 0.7884, 0.865], ["H", "2a", 0.1928, 0.1922, 0.6366], ["H", "2a", 0.2003, 0.2519, 0.9528], ["H", "2a", 0.2031, 0.522, 0.0352], ["H", "2a", 0.248, 0.7118, 0.1932], ["H", "2a", 0.3258, 0.1516, 0.7716], ["H", "2a", 0.3468, 0.9404, 0.5092], ["H", "2a", 0.4059, 0.5662, 0.3629], ["H", "2a", 0.4586, 0.0086, 0.384], ["O", "2a", 0.0229, 0.0932, 0.764], ["O", "2a", 0.1515, 0.0819, 0.3825], ["O", "2a", 0.1506, 0.5602, 0.4468], ["O", "2a", 0.2377, 0.6504, 0.6688], ["O", "2a", 0.4579, 0.9263, 0.0857], ["O", "2a", 0.4738, 0.2925, 0.1583], ["N", "2a", 0.4477, 0.6061, 0.8744]], "relaxed_in": "r²SCAN+rVV10", "starting_structure": "a measured one from the Crystallography Open Database"}, "ground_state": {"method": "r²SCAN+rVV10", "program": "dft", "energy_above_hull_meV_per_atom": 340, "magnetic_order": "none"}, "notes_on_the_results": {"notes": ["Among the atoms of N, Vzz lies along 2 different directions.", "By Löwdin's projections, N's p orbital along the axis of Vzz holds 1.14 electrons, and the two across it 1.04 each on average. These counts move charge from anions to cations, so they compare only between sites with like neighbours, and to about 0.03 electron. In our tests an imbalance of under 0.2 electron followed the gradient poorly.", "Where the asymmetry is near 1, Vzz's sign and axis say little.", "The remaining notes are on the crystal's structure and ground state.", "Its volume ends 8% smaller than in the measured structure from which it began. The calculation leaves out thermal and zero-point expansion."]}, "run_times": {"this_property": ["r²SCAN+rVV10 single point with electric field gradients (56 atoms, 105 k-points): 26 s on 16 vCPUs (AMD EPYC).", "r²SCAN+rVV10 single point (56 atoms, 105 k-points): 36 s on 16 vCPUs (AMD EPYC).", "Together these used 17 vCPU-minutes."]}}